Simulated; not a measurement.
{"formula": "PbScInBr6", "space_group": "P312", "property": "refractive index and optical absorption", "method": {"name": "r²SCAN+rVV10 by independent particles, moved to HSE06's gap, without excitons, local fields, phonons or spin–orbit coupling", "program": "dft", "known_error": "In our tests on 54 crystals with direct gaps over 1.2 eV, it missed the refractive index measured below the gap by 3% on average, while Abbe numbers were about a quarter too high, and absorption near the edge was often only half the measured."}, "notes": ["If p, d or f levels of Pb form a band edge, spin–orbit coupling mixes them, which can brighten a weak or forbidden transition, though not one that parity forbids.", "The onsets share the error of HSE06's gap. In our tests on ten halides of Tl or Pb, HSE06 without spin–orbit coupling missed the measured gap by 0.3 eV on average, either way.", "In our tests on five halides of Tl or Pb, HSE06's gap with the coupling was 0.4 to 1.0 eV narrower than the measured one.", "Coordinates of k are in the reciprocal axes of the conventional cell.", "The remaining notes are on the crystal's structure and ground state.", "The gap of a halide in r²SCAN+rVV10 is typically 25 to 35% too narrow, by our tests.", "With spin–orbit coupling a gap in r²SCAN+rVV10 is usually too narrow, so it needn't be nearer the real one than the gap without."], "caution": "Some of these results are doubtful; see the notes after them.", "structure": {"cell": {"a": 7.386, "c": 6.655}, "sites": [["Pb", "1a", 0, 0, 0], ["Sc", "1c", "1/3", "2/3", 0], ["In", "1f", "2/3", "1/3", 0.5], ["Br", "6l", 0.05, 0.3691, 0.2361]], "relaxed_in": "r²SCAN+rVV10", "starting_structure": "a calculated one from the Alexandria database"}, "values": {"refractive_index_at_long_wavelengths": 2.08, "electronic_permittivity": 4.34, "refractive_index_at_589_nm": 2.19, "refractive_index_at_589_nm_by_polarisation": {"across c": 2.21, "along c": 2.15}, "birefringence_at_long_wavelengths": 0.057, "birefringence_at_589_nm": 0.068, "abbe_number": 12, "onset_of_direct_absorption_at_1_per_μm_eV": 3.37, "onset_above_band_gap_eV": 0.07, "onset_of_direct_absorption_at_10_per_μm_eV": 3.48, "direct_absorption_at_589_nm_per_μm": 0, "efficiency_of_an_ideal_solar_cell_0.5_μm_thick_by_direct_absorption_percent": 1.8}, "ground_state": {"method": "r²SCAN+rVV10", "program": "dft", "energy_above_hull_meV_per_atom": 44, "magnetic_order": "none"}, "notes_on_the_results": {"notes": ["Every transition is moved up by 0.80 eV, which makes the least direct gap 3.37 eV, as in HSE06. The band gap in HSE06 is 3.30 eV, and without phonons nothing is absorbed between the two.", "The transition across r²SCAN+rVV10's least direct gap, at a point near k = (0, 0, 0.38), is weak: its Kane energy 2|p|²/m is 0.39 eV, as a mean over polarisations (0.59 across c and 0.00 along c). The first transition at that point whose mean Kane energy is 1 eV or more lies 1.16 eV higher.", "The polarisations' onsets lie close together: their spread, from where one reaches 1 per μm to where all do, is 0.04 eV.", "Up to 10 eV, the mean ε₂, smoothed by 0.1 eV, has 5 peaks, of which the lowest in energy and the most prominent are 3.1 at 3.6 eV, 5.1 at 4.4 eV, 6.9 at 6.2 eV and 6.1 at 6.9 eV.", "Spin–orbit coupling, which is left out, narrows the least direct gap by 0.22 eV, and may move the onsets by as much."]}, "run_times": {"this_property": ["HSE06 single point with band energies (9 atoms, 36 k-points, bands at 7 k-points): 44 s on 16 vCPUs (Intel Xeon).", "r²SCAN+rVV10 single point with independent-particle optics (9 atoms, 80 k-points, 99 bands, k·p interpolation between the k-points): 70 s on 4 vCPUs (Intel Xeon).", "r²SCAN+rVV10 single point with independent-particle optics (9 atoms, 80 k-points, 1 k-point for the optics, 27 empty bands): 51 s on 4 vCPUs (Intel Xeon).", "Together these used 20 vCPU-minutes."]}}